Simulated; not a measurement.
{"formula": "Ca2Fe2O7", "space_group": "Fd-3m", "property": "electric field gradients and quadrupole couplings", "method": {"name": "r²SCAN+U (U = 2.5 eV on Fe)", "program": "dft", "known_error": "In our tests on 74 crystals, none a known magnet or with a U, 83 quadrupole couplings lay typically 10% from the measured ones, but small ones can be far off, and in four salts with nearly degenerate d orbitals Fe's Mössbauer splittings were mostly 1.6 to 3 times too large."}, "notes": ["The gradients are for atoms at rest. Vzz is the tensor's principal value of largest size. A coupling is the size of eQVzz/h, for the isotope's tabulated quadrupole moment Q (Stone, IAEA, INDC(NDS)-0833, 2021). A site's number counts its element's sites in the structure's order.", "The gradients are those of the magnetic state, whose order, uneven filling of the orbitals or slight distortion can give a site a gradient or an asymmetry that the structure's symmetry forbids. Where it makes a site's atoms differ, the largest is given. An NQR line leaves out the hyperfine field of that order, which would split it.", "The remaining notes are on the crystal's structure and ground state.", "r²SCAN+U can choose the wrong magnetic order, or give one to a crystal that really has none."], "caution": "Some of these results are doubtful; see the notes after them.", "values": {"sites": {"Ca": {"Vzz_1e21_V_per_m2": -7.37, "asymmetry": 0.0, "isotope": "43Ca", "quadrupole_coupling_size_MHz": 7.27, "highest_NQR_line_MHz": 1.56}, "Fe": {"Vzz_1e21_V_per_m2": 0.89, "asymmetry": 0.0}, "O1": {"Vzz_1e21_V_per_m2": 0.0}, "O2": {"Vzz_1e21_V_per_m2": 11.8, "asymmetry": 0.68, "Vzz_axis": "along ⟨110⟩", "isotope": "17O", "quadrupole_coupling_size_MHz": 7.31, "highest_NQR_line_MHz": 2.04}}}, "structure": {"origin_choice": 2, "cell": {"a": 9.927}, "sites": [["Ca", "16c", 0, 0, 0], ["Fe", "16d", 0.5, 0.5, 0.5], ["O", "8a", 0.125, 0.125, 0.125], ["O", "48f", 0.4306, 0.125, 0.125]], "relaxed_in": "r²SCAN+U (U = 2.5 eV on Fe)", "starting_structure": "a guess, made by putting other elements into another crystal's structure, and relaxing or resizing it with learned potentials"}, "ground_state": {"method": "r²SCAN+U", "program": "dft", "energy_above_hull_meV_per_atom": 145, "magnetic_order": "ferromagnetic"}, "notes_on_the_results": {"notes": ["By Löwdin's projections, O2's p orbital along the axis of Vzz holds 1.45 electrons, and the two across it 1.72 each on average. These counts move charge from anions to cations, so they compare only between sites with like neighbours, and to about 0.03 electron. In our tests such counts followed large changes of a gradient, but not always those of about 10%.", "At Ca and Fe, a coarser mesh of k-points may change the gradient by up to a quarter, or by 0.04 × 10²¹ V/m² where it is small.", "The remaining notes are on the crystal's structure and ground state.", "Another structure of this formula, one built by analogy with a form of Ca₂Os₂O₇, in space group Imma, lies 10 meV per atom below the crystal.", "The electrons with a U may settle in several states, and this is the lowest that a search found in this cell.", "The crystal comes out as a metal with its U, which suits insulators: a U favours moments, and an order of charges or orbitals that would open a gap can be missed."]}, "run_times": {"this_property": ["r²SCAN+U single point with electric field gradients, 2 runs (22 atoms, spin-polarised): 17 s (7×7×7 k-mesh) and 28 s (9×9×9 k-mesh) on 16 vCPUs (AMD EPYC).", "r²SCAN+U single point (22 atoms, 8×8×8 k-mesh, spin-polarised): 26 s on 16 vCPUs (AMD EPYC).", "Together these used 19 vCPU-minutes."]}}